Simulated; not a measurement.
{"formula": "CuHg2AlTe4", "space_group": "Pmn2_1", "property": "point defect", "of": {"defect": "Al on Cu's site"}, "method": {"name": "r²SCAN+rVV10 supercell at one k-point, searched from several starting structures in PBEsol, corrected for its size, and set against HSE06's band edges", "program": "VASP 6.6.1, with our DFT code for the band edges and the permittivity, and pydefect 0.10.1 for the correction"}, "notes": ["Charges from +2 to 0 were calculated, in a supercell of 48 atoms whose images lie 10.6 Å apart. There, at one mean-value k-point, away from Γ, VASP relaxed eight defect structures with PBEsol, and then, with r²SCAN+rVV10, the best at each charge that the defect held. A relaxation stops, often at its first step in the second functional, once it is predicted to gain under 4 meV more in the first or 8 meV in the second, and that gain is counted. One that runs out of steps may have up to 50 meV left. The size correction (after Kumagai and Oba) uses a static permittivity of 13.6 to 15.5 by axis, from our DFT code's perturbation theory with r²SCAN. That functional gives this crystal a direct gap of only 0.54 eV, so the permittivity is a rough one, from a coarse k-mesh that avoids the points of high symmetry.", "Only the nearest neighbours are listed, so longer bonds may be left out.", "The remaining notes are on the crystal's structure and ground state.", "The ground state's two gaps alone don't show whether spin–orbit coupling has inverted the bands.", "r²SCAN+rVV10 puts Cu's and Ag's filled d levels too high, so such a compound's gap is typically 0.6 to 1.1 eV too narrow, and can close.", "With spin–orbit coupling a gap in r²SCAN+rVV10 is usually too narrow, unless the bands are inverted, so it needn't be nearer the real one than the gap without."], "caution": "Some of these results are doubtful; see the notes after them.", "values": {"host_band_gap_eV": 1.01, "stable_charges": [2, 1, 0], "further_charges_may_be_stable": true, "transition_levels": [{"charges": "+2/+1", "above_valence_band_eV": 0.99, "below_conduction_band_eV": 0.02, "kind": "shallow donor"}, {"charges": "+1/0", "above_valence_band_eV": 1.01, "below_conduction_band_eV": 0.01, "kind": "shallow donor"}], "formation_energy_with_fermi_level_at_valence_band_top_eV": {"+2": -0.07, "+1": 0.92, "0": 1.93}, "formation_energy_with_fermi_level_in_mid_gap_eV": 0.95, "growth_for_these_energies": {"favours_the_defect": "most", "chemical_potentials_from_elements_at_0_K_eV": {"Al": -0.95, "Cu": 0.0}, "in_equilibrium_with": ["the phases into which the crystal would decompose, in its place", "elemental Cu", "solid HgTe from the Materials Project", "solid CuAlTe₂ from the Materials Project", "solid HgAl₂Te₄ from the Materials Project"]}, "opposite_growth": {"chemical_potentials_from_elements_at_0_K_eV": {"Al": -1.45, "Cu": -0.14}, "in_equilibrium_with": ["the phases into which the crystal would decompose, in its place", "solid CuAlTe₂ from the Materials Project", "solid CuTe from the Materials Project"], "adds_to_formation_energy_eV": 0.36}}, "structure": {"cell": {"a": 8.758, "b": 7.67, "c": 7.291}, "sites": [["Cu", "2a", 0, 0.1577, 0], ["Hg", "4b", 0.2475, 0.3282, 0.4918], ["Al", "2a", 0, 0.8324, 0.4999], ["Te", "2a", 0, 0.1446, 0.6475], ["Te", "2a", 0, 0.8524, 0.1398], ["Te", "4b", 0.244, 0.3191, 0.1053]], "relaxed_in": "r²SCAN+rVV10", "starting_structure": "a calculated one from the Alexandria database"}, "ground_state": {"method": "r²SCAN+rVV10", "program": "our DFT code", "energy_above_hull_meV_per_atom": 7, "magnetic_order": "none"}, "notes_on_the_results": {"notes": ["Aligned by the mean electrostatic potential, HSE06's valence-band top lies 0.31 eV below r²SCAN+rVV10's, and its conduction-band bottom 0.18 eV above r²SCAN+rVV10's, whose gap is 0.52 eV with the supercell's settings. These values leave out spin–orbit coupling, which narrows the ground state's gap by 0.19 eV. Unless it is said below, a deep level stays put while those edges move, so its depth changes by that edge's shift.", "The level (+2/+1) is shallow: no deeper state of its electron was found by a search that began in PBEsol, and a hydrogen-like model with a calculated band mass of 0.086 free-electron masses binds it by roughly 0.022 eV. The level (+1/0) is shallow: no deeper state of its electron was found by a search that began in PBEsol, and a hydrogen-like model with a calculated band mass of 0.086 free-electron masses binds it by under 0.01 eV.", "At a charge of +2, it has 4 Te at 2.62 to 2.66 Å, where Cu had 4 Te at 2.55 to 2.59 Å.", "These energies put the crystal 7 meV per atom above its competing phases of other formulas, which is within the functional's error, so it is taken as level with them, which narrows the chemical potentials' range or fixes them.", "No run was made at a negative charge, since the search stops where PBEsol shows no level of the defect's own for more electrons, so such a state isn't ruled out.", "With the Fermi level less than 0.03 eV above the valence-band top its energy is below zero, so it would form until it had pushed the Fermi level back."], "on_the_method": {"known_error": "This sort of defect wasn't checked systematically, but donors' levels deeper than 0.1 eV were 0.4 eV from measured ones on average, and anion vacancies' 0.6 eV; formation energies were 0.5 eV off for Schottky and Frenkel pairs, nearly all in halides, and a like calculation of neutral oxygen vacancies was 0.8 eV off."}}, "run_times": {"this_property": ["Our DFT code, r²SCAN single point, 2 runs (16 atoms): 10 s (24 k-points) and 51 s (96 k-points) on 4 vCPUs.", "Our DFT code, r²SCAN single point with band energies, 2 runs (16 atoms): 12 s (54 k-points, bands at 4 k-points) and 19 s (48 k-points, bands at 74 k-points) on 16 vCPUs (Intel Xeon).", "Our DFT code, r²SCAN single point with band energies (16 atoms, 48 k-points, bands at 4 k-points): 52 s on 4 vCPUs (Intel Xeon Platinum 8488C).", "Our DFT code, HSE06 single point with band energies (16 atoms, 36 k-points, bands at 1 k-point): 3.7 min on 32 vCPUs (Intel Xeon).", "Our DFT code, HSE06 single point (16 atoms, 36 k-points): 1.9 min on 32 vCPUs (Intel Xeon).", "Our DFT code, r²SCAN DFPT permittivity and Born charges with their ground state (16 atoms, 3×3×3 k-mesh): 8.8 min on 16 vCPUs (AMD EPYC).", "Our DFT code, r²SCAN DFPT Γ-point phonons with their ground state (16 atoms, 3×3×3 k-mesh): 1.7 h on 16 vCPUs (AMD EPYC).", "pydefect, finite-size charge corrections, 6 runs: 2 to 3 s each on 4 vCPUs, summing to 13 s.", "Its runs, timed or not, include those on the perfect crystal, and any on an element, but not those behind its hull of competing phases."]}}